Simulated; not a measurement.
{"formula": "Na4MgU3N8", "space_group": "R-3m", "property": "spin–orbit splittings at the band edges", "method": {"name": "r²SCAN with spin–orbit coupling", "program": "dft", "known_error": "In our tests on 11 semiconductors with no atom heavier than tellurium, r²SCAN's split-off energies were typically 5% under the measured ones (in Carrier and Wei, arXiv:cond-mat/0403409), while its gaps are usually too narrow, and its spin splittings have had only one test against measurement (Sakano et al., arXiv:1205.3005)."}, "notes": ["The bands, and so the gap, were made self-consistent with spin–orbit coupling, with no atom moved.", "The crystal has an inversion, which with time reversal keeps every level twofold, so no band's spins are split.", "Coordinates of k are in the reciprocal axes of the conventional cell.", "The remaining notes are on the crystal's structure and ground state.", "In our tests against measurement, r²SCAN bound U₂N₃ too strongly, by 0.12 to 0.15 eV per atom, though it had UN's formation energy right.", "The gap in r²SCAN is typically 20 to 30% too narrow, by our tests.", "With spin–orbit coupling a gap in r²SCAN is usually too narrow, so it needn't be nearer the real one than the gap without."], "structure": {"cell": {"a": 6.846, "c": 16.706}, "sites": [["Na", "3a", 0, 0, 0], ["Na", "9e", 0.5, 0, 0], ["Mg", "3b", 0, 0, 0.5], ["U", "9d", 0.5, 0, 0.5], ["N", "6c", 0, 0, 0.2303], ["N", "18h", 0.1546, 0.8454, 0.1054]], "relaxed_in": "r²SCAN", "starting_structure": "a calculated one from the Alexandria database"}, "values": {"r²SCAN_gap_without_the_coupling_eV": 1.47, "r²SCAN_gap_with_the_coupling_eV": 1.0, "valence_top_at": "zone-boundary point k = (0, 0, 1.5)", "conduction_bottom_at": "zone-boundary point k = (0, 0, 1.5)", "valence_spin_splitting_meV": 0, "valence_spin_splitting_coefficient_α_eV_Å": 0, "conduction_spin_splitting_meV": 0, "conduction_spin_splitting_coefficient_α_eV_Å": 0}, "ground_state": {"method": "r²SCAN", "program": "dft", "energy_above_hull_meV_per_atom": 0, "magnetic_order": "none"}, "notes_on_the_results": {"notes": ["Without the coupling, neither edge is a threefold level that lies clear of the other bands, so no split-off energy is given."]}, "run_times": {"this_property": ["r²SCAN+SOC single point with band energies (16 atoms, 50 k-points, with a search for the band edges over many further k-points): 17 s on 16 vCPUs (Intel Xeon)."]}}